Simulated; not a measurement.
{"molecule": "ZnMe2(py)", "what": "The cross section and rate for the ionisation of dimethyl(pyridine)zinc by electrons, with its polarisability, in the gas", "formula": "C7H11NZn", "ligands": {"Me": "methyl", "py": "pyridine"}, "about": "Each species is calculated as one molecule in vacuum, in its lowest form found. Molecules are chosen to fill series, and some have never been made.", "series": ["The ions of Zn(py)X2, in the gas", "The ions of ZnMe2L (L neutral), in the gas"], "method": {"structure": "The lowest form found of the neutral, a singlet, from starts that the learned potential OrbMol-v2 proposed. It was relaxed in ωB97X-D3(BJ), in PySCF.", "cross_section": "The binary-encounter-Bethe (BEB) model of Kim and Rudd (Phys. Rev. A 50, 3954), a formula with no fitted constant, on the binding and kinetic energies of Hartree–Fock orbitals from PySCF 2.15.1. Those are in def2-TZVP. The level with the largest share (99%) of the orbital that ωB97X-D3(BJ)'s ion lacks is moved to ωB97M-V's vertical ionisation energy, as is any that lies above that, and the others keep Hartree–Fock's energies, which are often too deep. The rates depend strongly on those levels, so they're rougher than the peak. It's the total over all the ions that a collision gives, but leaves out excitation followed by autoionisation. Orbitals of like energies are listed together. Atoms beyond Ne have that basis uncontracted, and SBKJC core potentials, after Huo and Kim (Chem. Phys. Lett. 319, 576). Ionisation from those cores is left out.", "on_G₀W₀'s_levels": "The same sum, on ωB97X-D3(BJ)'s orbitals in that basis, with their binding energies from PySCF's G₀W₀ (density-fitted, by analytic continuation), and with no level moved. Each estimates a band of the photoelectron spectrum, without spin–orbit coupling, though beyond about 20 eV a real band often breaks up into satellites. Levels that DFT puts deeper than 40 eV only keep DFT's energies, and are marked so. A level's make-up is Löwdin's, in the free atoms' orbitals.", "dipole_and_polarisability": "ωB97M-V without its VV10 term, in PySCF, with all electrons in x2c-TZVPPall and diffuse functions. The polarisability is the electronic part alone, from the dipole in small static fields."}, "checks_against_measurements": ["On 13 measured peak cross sections of main-group molecules (etchants, CO2 and halides of Si, Ga, Ge and Sn), BEB on Hartree–Fock's levels is off by a mean of 1.54 Å² (20.6%), and it misses the limits that were set beforehand (20% in values, 50% in their differences, and 85% of those with the right sign). Its mean signed error is -9.8%, and its largest is 3.71 Å². Its differences between related molecules are 38% off, and 10 of the 11 that are clearly not zero have the right sign. On those 13, BEB on G₀W₀'s levels is off by 22.7%, and misses the limits too. On 7 more (alcohols, oxides of nitrogen and C2H2), which are too few to judge, the two are off by 12.5% and 20.6%, or 16.1% and 19.5% with a rough value for SiMe4.", "The rates, and the cross sections away from the peak, aren't checked.", "On 240 measured photoelectron bands up to 20 eV, of 50 small closed-shell molecules with no metal (matched in order), G₀W₀ is off by a mean of 0.24 eV (1.6%) and at most 1.0 eV, which passes the limit of 3% that was set beforehand. On 58 measured first bands of closed shells, many with heavy atoms, G₀W₀ is off by a mean of 0.15 eV (1.3%) and at most 0.5 eV, which passes the limit of 3% that was set beforehand. Radicals' aren't checked.", "On 16 measured polarisabilities (of hydrides, halides, three metallocenes and OsO4), ωB97M-V is off by a mean of 0.31 Å³ (3.6%), which passes the limit of 6% that was set beforehand, as do its trends. It had no case like this one, so this counts as unchecked."], "vertical_ionisation_energy_eV": {"ωB97M-V": 8.47, "PBE0-D3(BJ)": 8.19, "r²SCAN-D4": 8.09, "B2GP-PLYP-D3(BJ)": 8.33}, "Hartree–Fock_orbitals_[binding_eV,kinetic_eV,electrons]": [[9.1, 32.0, 2, "moved to the ionisation energy"], [10.1, 28.6, 2], [10.2, 44.3, 2], [11.2, 32.2, 2], [13.1, 43.7, 2], [13.3, 31.1, 4], [13.5, 25.4, 4], [14.8, 38.1, 2], [15.6, 29.1, 2], [16.5, 41.0, 2], [16.9, 33.2, 2], [18.3, 35.9, 2], [18.7, 45.8, 2], [19.6, 259.2, 2], [19.9, 208.4, 2], [19.9, 295.3, 6], [20.5, 125.0, 2], [23.6, 35.9, 2], [24.0, 42.5, 6], [28.8, 43.8, 2], [30.2, 44.5, 2], [35.1, 49.2, 2], [104.5, 151.2, 6], [156.8, 79.2, 2], [306.1, 435.9, 14], [424.5, 601.9, 2]], "BEB_cross_section_Å²": {"10 eV": 0.305, "12 eV": 1.23, "15 eV": 3.28, "20 eV": 7.45, "30 eV": 13.8, "50 eV": 19.3, "70 eV": 20.7, "100 eV": 20.3, "200 eV": 16.5, "500 eV": 10.1, "1000 eV": 6.24}, "its_peak": {"eV": 77, "Å²": 20.7}, "BEB_rate_coefficient_for_Maxwellian_electrons_m³_per_s": {"kT = 2 eV": {"value": 6.5e-16, "with_the_methods'_highest_and_lowest_ionisation_energies": [6.5e-16, 7.5e-16]}, "kT = 3 eV": {"value": 4.7e-15, "with_the_methods'_highest_and_lowest_ionisation_energies": [4.7e-15, 5.1e-15]}, "kT = 5 eV": {"value": 2.8e-14, "with_the_methods'_highest_and_lowest_ionisation_energies": [2.8e-14, 2.9e-14]}, "kT = 10 eV": {"value": 1.4e-13, "with_the_methods'_highest_and_lowest_ionisation_energies": [1.4e-13, 1.5e-13]}}, "on_G₀W₀'s_levels": {"G₀W₀_levels_[binding_eV,kinetic_eV,electrons,make-up]": [[8.6, 34.8, 2, "87% C 2p"], [9.4, 62.5, 2, "46% C 2p, 21% N 2p"], [10.2, 30.8, 2, "98% C 2p"], [11.1, 35.5, 2, "68% C 2p, 29% N 2p"], [11.8, 45.0, 2, "37% C 2p, 31% N 2p"], [12.5, 45.5, 2, "54% C 2p, 38% H 1s"], [12.5, 50.4, 2, "52% C 2p, 38% H 1s"], [12.7, 29.4, 2, "59% C 2p, 38% H 1s"], [12.8, 25.3, 2, "58% C 2p, 39% H 1s"], [13.6, 39.8, 2, "61% C 2p, 30% H 1s"], [14.4, 90.6, 2, "53% C 2p, 22% Zn 3d"], [14.8, 109.2, 2, "43% C 2p, 26% Zn 3d"], [15.2, 240.9, 4, "78% Zn 3d"], [15.2, 275.8, 4, "91% Zn 3d"], [15.5, 71.8, 2, "60% C 2p, 21% H 1s"], [15.5, 213.6, 2, "68% Zn 3d"], [16.7, 36.5, 2, "41% C 2p, 38% H 1s"], [16.8, 43.8, 2, "75% C 2p"], [18.3, 29.0, 2, "54% C 2p, 25% H 1s"], [20.8, 35.9, 4, "52% C 2s, 40% H 1s"], [21.1, 42.6, 4, "41% C 2p, 30% C 2s"], [24.8, 44.8, 2, "59% C 2s"], [25.8, 45.7, 2, "54% C 2s, 26% C 2p"], [29.7, 49.7, 2, "37% N 2s, 35% C 2s"], [88.9, 150.5, 6, "100% Zn 3p", "DFT's"], [136.2, 78.8, 2, "99% Zn 3s", "DFT's"], [280.1, 435.4, 14, "99% C 1s", "DFT's"], [393.2, 601.3, 2, "100% N 1s", "DFT's"]], "BEB_cross_section_Å²": {"10 eV": 0.32, "12 eV": 1.22, "15 eV": 3.6, "20 eV": 8.13, "30 eV": 15.0, "50 eV": 20.9, "70 eV": 22.4, "100 eV": 22.1, "200 eV": 18.3, "500 eV": 11.2, "1000 eV": 7.0}, "its_peak": {"eV": 79, "Å²": 22.5}, "BEB_rate_coefficient_for_Maxwellian_electrons_m³_per_s": {"kT = 2 eV": 6.8e-16, "kT = 3 eV": 5e-15, "kT = 5 eV": 3.1e-14, "kT = 10 eV": 1.5e-13}, "agreement": "Its first level, at 8.58 eV, is 1% above ωB97M-V's vertical ionisation energy. Its peak is 9% above that on Hartree–Fock's levels, and its rate at kT = 3 eV is 7% above theirs."}, "in_ωB97M-V": {"dipole_moment_D": 5.38, "mean_polarisability_Å³": 17.5}, "atoms_in_ωB97X-D3(BJ)_Å": "Zn 0.000 0.000 0.000; C -0.901 1.694 0.466; H -0.517 2.540 -0.134; H -0.753 1.960 1.529; H -1.990 1.655 0.298; C 0.186 -1.864 -0.625; H -0.779 -2.310 -0.919; H 0.614 -2.519 0.156; H 0.851 -1.936 -1.505; C 3.137 -0.392 0.312; C 4.475 -0.125 0.596; C 4.812 1.136 1.085; C 3.802 2.080 1.269; C 2.493 1.722 0.957; N 2.171 0.512 0.490; H 2.815 -1.363 -0.074; H 5.233 -0.894 0.434; H 5.852 1.383 1.317; H 4.021 3.081 1.648; H 1.661 2.421 1.082", "run_times": ["ωB97X-D3(BJ) relaxations of a neutral species, with its vibrations, and its single points in four functionals and with spin–orbit coupling, and its ions at that structure, its Hartree–Fock orbitals and its dipole in small fields, in PySCF (20 atoms): 1,242 s on 8 vCPUs (AMD EPYC).", "ωB97X-D3(BJ) single points of a neutral and its cation, with the neutral's Hartree–Fock orbitals and G0W0 levels, in PySCF (20 atoms): 184 s on 8 vCPUs (Intel Xeon)."]}